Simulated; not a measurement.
{"formula": "Ba3CaSb2O9", "space_group": "C2/c", "property": "Seebeck coefficient against doping and temperature", "of": {"carriers": "electrons"}, "method": {"name": "Boltzmann equation at a constant relaxation time, on HSE06's bands with spin–orbit coupling, as our own script fitted them to its levels and r²SCAN's", "program": "The DFT code and BoltzTraP2 26.3.1", "known_error": "In our only tests with gaps over 1 eV in r²SCAN, on three oxides and TiCoSb, whose gaps reach 2.2 eV, it fell short of all 14 measured coefficients, typically by a third. Our checks add no k-points between the lines that a note describes, so a value can occasionally be off by several times what they show, above all where many bands cross near an edge, as in a supercell."}, "notes": ["Each mass is that of one parabolic band with as many electrons and the same conductivity or Seebeck coefficient.", "The values without an axis are for grains of all orientations side by side. In so low a symmetry the axes are the conductivity's principal ones, which are found anew at each doping and temperature.", "While one sign of carrier conducts, the coefficient depends on how the relaxation time changes with energy, and not on its length. The second set of values has scattering in proportion to the density of states, which in doped crystals missed measurements by more, nearly always falling short, and sometimes had the wrong sign.", "The highest power factor is sought among the dopings of 10¹⁷ to 10²¹ per cm³ that give the coefficient the carriers' own sign, and leave the Fermi level within 0.5 eV of the gap.", "Doping only moves the Fermi level in the static crystal's bands, which is crude at 10²¹ per cm³. Phonon drag and polarons are left out, and whether the crystal can be so doped or so heated isn't calculated.", "The remaining notes are on the crystal's structure and ground state.", "The gap in r²SCAN is typically 20 to 30% too narrow, by our tests."], "caution": "Some of these results are doubtful; see the notes after them.", "structure": {"cell": {"a": 6.023, "b": 10.402, "c": 14.898, "beta": 92.04}, "sites": [["Ba", "4e", 0, 0.0066, 0.25], ["Ba", "8f", 0.0094, 0.3331, 0.5917], ["Ca", "4a", 0, 0, 0], ["Sb", "8f", 0.0201, 0.3339, 0.1544], ["O", "4e", 0, 0.4803, 0.25], ["O", "8f", 0.0448, 0.1729, 0.0914], ["O", "8f", 0.1939, 0.4111, 0.4285], ["O", "8f", 0.2165, 0.2624, 0.2632], ["O", "8f", 0.2217, 0.0888, 0.8964]], "relaxed_in": "r²SCAN", "starting_structure": "a measured one from the Crystallography Open Database"}, "values": {"net_doping_per_cm3": [1e+18, 1e+19, 1e+20, 1e+21], "seebeck_coefficient_microvolt_per_K": {"300 K": [-385, -196, -60, null], "600 K": [-475, -280, -112, null], "900 K": [-528, -332, -151, null]}, "seebeck_coefficient_with_scattering_by_density_of_states_microvolt_per_K": {"300 K": [-339, -154, -35, null], "600 K": [-425, -231, -71, null], "900 K": [-475, -279, -102, null]}, "seebeck_coefficient_by_axis_microvolt_per_K": {"best conducting": {"300 K": [-385, -196, -60, null], "600 K": [-475, -280, -112, null], "900 K": [-528, -332, -150, null]}, "second": {"300 K": [-385, -196, -60, null], "600 K": [-475, -280, -112, null], "900 K": [-529, -333, -152, null]}, "third": {"300 K": [-384, -195, -60, null], "600 K": [-474, -280, -111, null], "900 K": [-528, -331, -150, null]}}, "conductivity_over_relaxation_time_1e18_per_ohm_m_s": {"300 K": [0.064, 0.64, 5.9, null], "600 K": [0.061, 0.61, 5.7, null], "900 K": [0.058, 0.58, 5.4, null]}, "conductivity_over_relaxation_time_by_axis_1e18_per_ohm_m_s": {"best conducting": {"300 K": [0.072, 0.72, 6.6, null], "600 K": [0.069, 0.68, 6.4, null], "900 K": [0.065, 0.65, 6.1, null]}, "second": {"300 K": [0.061, 0.61, 5.6, null], "600 K": [0.058, 0.58, 5.4, null], "900 K": [0.055, 0.55, 5.2, null]}, "third": {"300 K": [0.059, 0.59, 5.4, null], "600 K": [0.056, 0.56, 5.2, null], "900 K": [0.053, 0.53, 4.9, null]}}, "fermi_level_above_the_conduction_band_bottom_eV": {"300 K": [-0.05, 0.02, 0.17, null], "600 K": [-0.16, -0.03, 0.16, null], "900 K": [-0.29, -0.1, 0.13, null]}, "conductivity_mass_in_electron_masses": {"300 K": [0.44, 0.44, 0.48, null], "600 K": [0.46, 0.46, 0.5, null], "900 K": [0.49, 0.49, 0.52, null]}, "seebeck_mass_in_electron_masses": {"300 K": [0.43, 0.43, 0.44, null], "600 K": [0.43, 0.43, 0.44, null], "900 K": [0.44, 0.44, 0.44, null]}, "highest_power_factor_over_relaxation_time_1e10_W_per_m_K2_s": {"300 K": 2.7, "600 K": 7.2, "900 K": 12}, "doping_at_that_power_factor_per_cm3": {"300 K": 2e+19, "600 K": 7e+19, "900 K": 1e+20}, "seebeck_coefficient_at_that_power_factor_microvolt_per_K": {"300 K": -135, "600 K": -138, "900 K": -146}, "gap_of_these_bands_eV": 5.26}, "ground_state": {"method": "r²SCAN", "program": "dft", "energy_above_hull_meV_per_atom": 0, "magnetic_order": "none"}, "notes_on_the_results": {"notes": ["The bands are r²SCAN's, corrected by a fit to HSE06's own levels at 34 k-points. Near the edges the fit misses a point that is left out of it by about 3 meV, on average.", "The bands have a gap of 5.26 eV, against a gap of 4.25 eV in r²SCAN with spin–orbit coupling.", "The sums count the calculated bands' states within 1.2 eV of the band edges, with BoltzTraP2's limit on the Fermi function's argument (fd._FD_XMAX) set to 60. For the second set, our script finds the mean squared velocity at each energy in bins of 0.005 meV, on up to eight randomly shifted k-meshes.", "BoltzTraP2 interpolated the bands from 561 k-points that symmetry leaves distinct, and misses further points near the edges by about 1 meV. The crystal's lattice planes lie up to 14.9 Å apart, so each k-point near a band edge was put on a line of 16 across the zone, at right angles to those planes. As a check, the sums were repeated with lines of half as many, and with a Fourier series that is smoother from one line to the next, each time with other random shifts. That changes the given tables of Seebeck coefficients and conductivities by 2% or less, with a coefficient's size taken as at least 86 μV/K and at most 500.", "A null Seebeck coefficient at one doping is where the Fermi level would lie over 0.5 eV beyond the gap, which wasn't calculated."]}, "run_times": {"this_property": ["r²SCAN+SOC single point with band energies, 4 runs (30 atoms, 24 k-points): from 23 s (bands at 4 k-points) to 83 s (bands at 64 k-points) on 16 vCPUs (AMD EPYC), summing to 3.6 min.", "Gaussian-process model of a hybrid's correction to the bands, 3 runs: 1 to 2 s each on 4 vCPUs (Intel Xeon), summing to 4 s.", "HSE06+SOC single point with band energies, 5 runs (30 atoms, 9 k-points, bands at 6 k-points, light settings): 80 to 96 s each on 32 vCPUs (AMD EPYC), summing to 7.5 min.", "r²SCAN+SOC single point with band energies, 7 runs (30 atoms, 24 k-points): from 94 s to 3.9 min (both of those: bands at 63 k-points) on 16 vCPUs (Intel Xeon), summing to 20 min.", "BoltzTraP2, band interpolation and Boltzmann transport, 3 runs (30 atoms, 30 bands): from 24 s (285 irreducible k-points) to 40 s (561 irreducible k-points) on 4 vCPUs (AMD EPYC), summing to 1.7 min.", "Together these used 10 vCPU-hours."]}}